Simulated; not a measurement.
{"formula": "MgAgSb", "space_group": "P4/nmm", "property": "plasma frequency and Fermi velocity", "method": {"name": "r²SCAN", "program": "The DFT code and BoltzTraP2 26.3.1", "known_error": "In our tests on 28 metals, its plasma frequencies missed the measured ones by 13% in the median and were mostly too high, most of all in the magnets Fe and FeSn, at 1.7 and 2.6 times the measured."}, "notes": ["BoltzTraP2 interpolated the bands from 360 irreducible k-points. The sums over the Fermi surface are at 300 K, without spin–orbit coupling. The plasma frequency is Drude's, unscreened. All electrons are taken to have one mean free path λ, which isn't calculated. Correlations that make electrons heavier are left out.", "The remaining notes are on the crystal's structure and ground state.", "A real form can lie above another if it is made at high pressure or temperature. DFT can also misrank two forms, as r²SCAN puts rutile above anatase, and hcp Co above bcc."], "caution": "The crystal's structure or ground state is in some doubt; see the notes after the results.", "values": {"plasma_frequency_eV": 2.1, "rms_fermi_velocity_1e5_m_per_s": 6.19, "resistivity_times_mean_free_path_1e-16_ohm_m2": 70.5, "lowest_plasma_frequency_eV": 1.93, "highest_plasma_frequency_eV": 2.19, "resistivity_times_mean_free_path_along_best_axis_1e-16_ohm_m2": 68.0, "resistivity_times_mean_free_path_along_worst_axis_1e-16_ohm_m2": 76.3}, "structure": {"origin_choice": 2, "cell": {"a": 4.395, "c": 6.895}, "sites": [["Mg", "2c", 0.25, 0.25, 0.3042], ["Ag", "2a", 0.75, 0.25, 0], ["Sb", "2c", 0.25, 0.25, 0.7214]], "relaxed_in": "r²SCAN", "starting_structure": "a calculated one from the Materials Project"}, "ground_state": {"method": "r²SCAN", "program": "dft", "energy_above_hull_meV_per_atom": 46, "magnetic_order": "none"}, "notes_on_the_results": {"notes": ["The plasma frequency is 2.19 eV in the ab plane and 1.93 along c, with a root mean square of 2.10.", "The resistivity times λ is 68.0 × 10⁻¹⁶ Ω m² in the ab plane and 76.3 along c, with a harmonic mean of 70.5.", "The remaining notes are on the crystal's structure and ground state.", "Another structure of this formula, one from the Materials Project in space group F-43m, lies 26 meV per atom below the crystal."]}, "run_times": {"this_property": ["r²SCAN single point with band energies, 2 runs (6 atoms, 384 k-points): 10 s (bands at 72 k-points) and 11 s (bands at 160 k-points) on 4 vCPUs (AMD EPYC).", "r²SCAN single point with band energies, 3 runs (6 atoms, 384 k-points): from 8 s (bands at 360 k-points) to 11 s (bands at 320 k-points) on 16 vCPUs (AMD EPYC), summing to 28 s.", "BoltzTraP2, band interpolation and Boltzmann transport, 3 runs (6 atoms, 4 bands): from 7 s (72 irreducible k-points) to 8 s (360 irreducible k-points) on 4 vCPUs (AMD EPYC), summing to 23 s.", "Together these used 10 vCPU-minutes."]}}